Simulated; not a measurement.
{"formula": "Ti2CoIr2AgAl2", "space_group": "P-4m2", "property": "relaxed structure and formation energy", "method": {"name": "r²SCAN", "program": "dft", "known_error": "On magnetic metals in our tests, it missed measured formation enthalpies by 0.08 eV per atom and volumes by 2% on average. Its competing phases and elements may have used any of our builds. Put on one zero, their energies agreed within 0.13 meV per atom in nine of ten, but about one magnetic run in fifty ended in another state."}, "notes": ["A learned potential took the relaxation's first steps, and DFT finished it. No distortion of lower symmetry was looked for, except any that an order of spins or orbitals brings, so the crystal may be unstable against one.", "The values with spin–orbit coupling rest on a further run, with no atom moved and the spins started along c. All the others leave it out.", "The hull is built from a list of measured and predicted phases of these elements, in the same method. Most of those were relaxed by a learned potential and then loosely by DFT, which in a few left the potential's cell as it was.", "In our tests the cohesive energies of 22 transition metals missed by 0.4 eV per atom on average, and a compound carries its elements' errors in proportion.", "The states at the Fermi level are averaged over about 0.1 eV.", "A label such as Ir1 counts that element's sites, in the structure's order.", "Our list of phases has no other structure of this formula, so none was compared.", "r²SCAN puts the magnetic metals Cr, Fe and Co too low in energy beside many of their compounds, so one that has been made can seem unstable, most of all where that element is among its competing phases. In our tests, the formation energies of CoSb, Co₂P, Zr₂Co, HfCo₂, FeGe, FeSi and Cr₃Si lay about 0.1 to 0.2 eV per atom above measured ones, but those of Pt's alloys with Cr or Fe (CrPt₃, FePt, FePt₃ and Fe₃Pt) lay about as far below.", "r²SCAN can give a metal moments that are too large, or that the real one lacks, and can choose the wrong order."], "values": {"formation_energy_eV_per_atom": -0.713, "energy_above_hull_meV_per_atom": 100, "cohesive_energy_eV_per_atom": 5.51, "band_gap_eV": 0.0, "states_at_fermi_level_per_eV_per_atom": 0.56, "unenhanced_sommerfeld_coefficient_mJ_per_K2_per_mol_of_atoms": 1.32, "density_g_per_cm3": 10.13, "volume_Å3_per_atom": 14.36, "magnetic_order": "antiferromagnetic", "kind_of_order_is_decided_in_this_method": true, "net_moment_μB_per_formula_unit": 0.0, "formation_energy_with_spin_orbit_eV_per_atom": -0.706, "band_gap_with_spin_orbit_eV": 0.0, "states_at_fermi_level_with_spin_orbit_per_eV_per_atom": 0.56, "dimensions_of_bonding": 3, "is_polar": false, "nearest_neighbours_Å": {"Ti–Co": 2.61, "Ti–Ir": 2.61, "Co–Al": 2.62, "Ir–Al": 2.62, "Ag–Al": 2.69}, "neighbours": {"Ti": "2 Co at 2.61 Å, 4 Ir (2 at 2.61 and 2 at 2.70 Å), 2 Ag at 2.70 Å and 5 Al (1 at 2.96 and 4 at 3.04 Å)", "Co": "4 Ti at 2.61 Å, 4 Al at 2.62 Å and 6 Ir (4 at 3.04 and 2 at 3.10 Å)", "Ir1": "4 Ti at 2.61 Å, 4 Al at 2.62 Å, 4 Co at 3.04 Å and 2 Ag at 3.10 Å", "Ir2": "4 Al at 2.69 Å, 4 Ti at 2.70 Å, 4 Ag at 3.04 Å and 2 Co at 3.10 Å", "Ag": "4 Al at 2.69 Å, 4 Ti at 2.70 Å and 6 Ir (4 at 3.04 and 2 at 3.10 Å)", "Al": "2 Co at 2.62 Å, 4 Ir (2 at 2.62 and 2 at 2.69 Å), 2 Ag at 2.69 Å and 5 Ti (1 at 2.96 and 4 at 3.04 Å)"}, "lowest_mixture_of_other_formulas": [{"formula": "TiCoIrAl", "space_group": "F-43m", "share_of_atoms": 0.5, "formation_energy_eV_per_atom": -0.901, "structure_is_from": "Alexandria"}, {"formula": "Ti13Ir8Al9", "space_group": "R3m", "share_of_atoms": 0.162, "formation_energy_eV_per_atom": -0.921, "structure_is_by_analogy": true}, {"formula": "Ag", "share_of_atoms": 0.125}, {"formula": "Ir2TiAl", "space_group": "I4/mmm", "share_of_atoms": 0.12, "formation_energy_eV_per_atom": -1.078, "structure_is_from": "OQMD"}, {"formula": "Ti8Ir7Al15", "space_group": "Imm2", "share_of_atoms": 0.093, "formation_energy_eV_per_atom": -0.896, "structure_is_by_analogy": true}], "energy_above_that_mixture_meV_per_atom": 100}, "structure": {"cell": {"a": 4.305, "c": 6.201}, "sites": [["Ti", "2g", 0, 0.5, 0.237], ["Co", "1a", 0, 0, 0], ["Ir", "1b", 0.5, 0.5, 0], ["Ir", "1d", 0, 0, 0.5], ["Ag", "1c", 0.5, 0.5, 0.5], ["Al", "2g", 0, 0.5, 0.7592]], "relaxed_in": "r²SCAN", "before_relaxation": {"source": "a calculated one from the Open Quantum Materials Database", "space_group": "P-4m2", "cell": {"a": 4.309, "c": 6.245}, "sites": [["Ti", "2g", 0, 0.5, 0.2337], ["Co", "1a", 0, 0, 0], ["Ir", "1b", 0.5, 0.5, 0], ["Ir", "1d", 0, 0, 0.5], ["Ag", "1c", 0.5, 0.5, 0.5], ["Al", "2g", 0, 0.5, 0.7569]]}}, "notes_on_the_results": {"notes": ["The formation energy is relative to ω-Ti (lower in r²SCAN than its usual form), ferromagnetic fcc Co (lower in r²SCAN than its usual form), fcc Ir, fcc Ag and fcc Al."]}, "run_times": {"relaxation_and_ground_state": ["The learned potential PET-OMat, first guess at the structure, which DFT may not use (8 atoms): 9 s on 4 vCPUs (AMD EPYC).", "r²SCAN single point, 9 runs: from 9 s (8 atoms, 256 k-points, light settings) to 60 s (16 atoms, 128 k-points, spin-polarised, light settings) on 4 vCPUs (Intel Xeon), summing to 5.0 min.", "r²SCAN single point (16 atoms, 384 k-points, spin-polarised): 24 s on 16 vCPUs (Intel Xeon).", "r²SCAN relaxation (8 atoms, 360 k-points, spin-polarised, 5 steps): 10 s on 16 vCPUs (AMD EPYC).", "r²SCAN single point with band energies (16 atoms, 384 k-points, bands at 113 k-points, spin-polarised): 57 s on 16 vCPUs (Intel Xeon).", "r²SCAN single point with density of states (16 atoms, 5×5×5 k-mesh, 10×10×10 k-mesh for the density of states, spin-polarised): 34 s on 16 vCPUs (Intel Xeon).", "r²SCAN+SOC single point with density of states (16 atoms, 5×5×5 k-mesh, 10×10×10 k-mesh for the density of states): 90 s on 16 vCPUs (Intel Xeon).", "Together these used 78 vCPU-minutes."]}}